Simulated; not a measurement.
{"formula": "MgCd3Te4", "space_group": "Amm2", "property": "second-order optical susceptibility", "method": {"name": "r²SCAN perturbation theory to third order, for the electrons at low frequency with the ions held, on the structure from r²SCAN+rVV10", "program": "The DFT code, with our own scripts for the figures over directions", "known_error": "In our tests on 17 crystals with gaps over 1.5 eV in r²SCAN, a main entry was typically 15% from the one measured with infrared light and at worst 3 times it, in NaNO₂, and small entries were far rougher."}, "notes": ["The response has local fields but no excitons, and keeps r²SCAN's own gap, which is about 1.6 eV on its k-mesh, though a mesh can miss the band edges.", "d is half of χ⁽²⁾, in Voigt's notation with x, y and z along a, b and c. Symmetry, and Kleinman's at low frequency, gives the entries that aren't listed, and all change sign in the inverted crystal.", "A powder's d is Kurtz and Perry's root mean square over orientations, which ignores phase matching. The largest d is a size, without its sign.", "The values leave out spin–orbit coupling.", "The remaining notes are on the crystal's structure and ground state.", "The gap in r²SCAN+rVV10 is typically 20 to 30% too narrow, by our tests.", "With spin–orbit coupling a gap in r²SCAN+rVV10 is usually too narrow, so it needn't be nearer the real one than the gap without."], "structure": {"cell": {"a": 4.596, "b": 9.184, "c": 12.992}, "sites": [["Mg", "2a", 0, 0, 0], ["Cd", "2a", 0, 0, 0.498], ["Cd", "4e", 0.5, 0.2488, 0.249], ["Te", "2b", 0.5, 0, 0.1212], ["Te", "2b", 0.5, 0, 0.6239], ["Te", "4d", 0, 0.247, 0.8752]], "relaxed_in": "r²SCAN+rVV10", "starting_structure": "a calculated one, made by putting other elements into a structure from the Materials Project or the Crystallography Open Database and relaxing it with the learned potential PET-OMat"}, "values": {"powder_d_pm_per_V": 37.4, "largest_d_with_pump_and_harmonic_polarised_alike_pm_per_V": 52.2, "light_polarised_for_that_d": "at θ = 55° from z and φ = 0° from x", "d_pm_per_V": {"d31": 45.4, "d32": -43.1, "d33": -1.14}, "refractive_indices_for_light_polarised": {"along a": 2.597, "along b": 2.589, "along c": 2.589}, "miller_ratio_pm_per_V": 0.2}, "ground_state": {"method": "r²SCAN+rVV10", "program": "dft", "energy_above_hull_meV_per_atom": 2, "magnetic_order": "none"}, "notes_on_the_results": {"notes": ["Miller's ratio is the powder's d over the cube of the mean linear susceptibility. The run bounds its own numerical error at 0.05 pm/V in an entry of d."]}, "run_times": {"this_property": ["r²SCAN DFPT Raman tensors and χ⁽²⁾ with their ground state (8 atoms, 45 k-points, 360-point k-mesh for the density and further k-points of its own for the field's response): 10 min on 16 vCPUs (AMD EPYC)."]}}